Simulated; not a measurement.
{"formula": "Ba2BiF8", "space_group": "Imm2", "property": "lattice thermal conductivity", "of": {"temperature_K": 600}, "method": {"name": "the phonons' Boltzmann equation by relaxation times, with three-phonon and isotope scattering but none by spins, and wave-like tunnelling between branches, on forces from r²SCAN", "program": "The DFT code and phono3py 4.13, with our own scripts for the force constants", "known_error": "In our tests near 300 K, some in PBEsol, crystals that were too anharmonic for this method or had imaginary modes came out at 0.3 to 4 times the measured value."}, "notes": ["The crystal is taken as perfectly ordered, and any mixing of its elements on one kind of site, as in a solid solution, would usually lower the conductivity, and greatly if their masses differ widely.", "The forces are those of the ferromagnetic state that was calculated, at 0 K. Heat that the spins carry is left out, and so is their scattering of phonons. That scattering would lower the lattice's part, above all where the spins are disordered. In our test at 300 K, MnF₂, MnO and MnTe, and NiO and Fe₂O₃ with a U, came out at 0.7 to 1.4 times their measured conductivities, but Cr₂O₃ at 3.4 times.", "An element's sites are numbered in the order in which the structure lists them.", "Wavevectors q are in the reciprocal axes of the conventional cell.", "The vibrations are calculated without spin–orbit coupling, which can shift them with such heavy atoms.", "The remaining notes are on the crystal's structure and ground state.", "r²SCAN can choose the wrong magnetic order, or give one to a crystal that really has none."], "caution": "Some of these results are doubtful; see the notes after them.", "values": {"conductivity_W_per_m_K": null}, "structure": {"cell": {"a": 5.611, "b": 13.117, "c": 4.569}, "sites": [["Ba", "4d", 0, 0.3181, 0], ["Bi", "2a", 0, 0, 0.1258], ["F", "4c", 0.2411, 0, 0.4866], ["F", "4d", 0, 0.2041, 0.4823], ["F", "8e", 0.246, 0.1196, 0.9986]], "relaxed_in": "r²SCAN", "starting_structure": "a calculated one from the Alexandria database"}, "ground_state": {"method": "r²SCAN", "program": "dft", "energy_above_hull_meV_per_atom": 53, "magnetic_order": "ferromagnetic", "kind_of_order_is_decided_in_this_method": false}, "notes_on_the_results": {"notes": ["The conductivity isn't settled, since the fitted force constants give imaginary phonons, among them one of 16i cm⁻¹ at q = (1/2, 1/2, 1/2) (in the Brillouin zone of Imm2), with 63% of its kinetic energy on Bi and 28% on F (11% on F1 and 11% on F3), so the crystal may be unstable at 0 K in this method, though the error from the fit or the k-points can be as large in a soft mode.", "With the imaginary modes simply left out, phono3py gives 0.85 W/(m K) at 600 K, as a mean over directions, with principal values from 0.66 to 1.1. That is by relaxation times and tunnelling, and without four-phonon scattering. It may be far off, and counts as no value. In our test in DFT, five real crystals with modes of up to 110i cm⁻¹ came out at 0.3 to 1.9 times their measured conductivities.", "A separate calculation of its harmonic spectrum, by frozen waves, found no imaginary mode at its own wavevectors.", "The remaining notes are on the crystal's structure and ground state.", "The magnetic order is undecided, since a rougher run with opposed spins, which are slight within the atomic spheres, ended near or below parallel spins and wasn't followed up.", "In r²SCAN, a gap as narrow as this crystal's is often half the real one, or less.", "By the formula's charges, its Bi has a partly filled s shell, so in the real crystal those ions may split into two valences, and have no moments. In our tests the lowest forms of BaBiO₃, SrBiO₃ and BiO₂ had two Bi sites and no moments."]}, "run_times": {"this_property": ["Drawing of randomly displaced supercells: 2 s on 4 vCPUs (Intel Xeon).", "r²SCAN single point, 132 runs (spin-polarised): from 21 s (33 atoms, 40 k-points) to 93 s (55 atoms, 60 k-points) on 16 vCPUs (AMD EPYC), summing to 89 min.", "phono3py, harmonic phonons, after a fit of force constants to given forces (11 atoms, 990 q-points): 58 s on 16 vCPUs (AMD EPYC).", "phono3py, phonon Boltzmann transport by relaxation times with three-phonon scattering, after a fit of force constants to given forces (11 atoms, 990 q-points): 3.6 min on 16 vCPUs (Intel Xeon).", "Together these used 25 vCPU-hours."]}}